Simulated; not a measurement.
{"formula": "Ag3Al4", "space_group": "Imm2", "property": "relaxed structure and formation energy", "method": {"name": "r²SCAN", "program": "dft", "known_error": "On alloys and other crystals with few anions or none in our tests, it missed measured formation enthalpies by 0.05 eV per atom and volumes by 1.5% on average. Its competing phases and elements may have used any of our builds. Put on one zero, their energies agreed within 0.13 meV per atom in nine of ten, but about one magnetic run in fifty ended in another state."}, "notes": ["A learned potential took the relaxation's first steps, and DFT finished it. No distortion of lower symmetry was looked for, except any that an order of spins or orbitals brings, so the crystal may be unstable against one.", "The hull is built from a list of measured and predicted phases of these elements, in the same method. Most of those were relaxed by a learned potential and then loosely by DFT, which in a few left the potential's cell as it was.", "In our tests the cohesive energies of 22 transition metals missed by 0.4 eV per atom on average, and a compound carries its elements' errors in proportion.", "The states at the Fermi level are averaged over about 0.1 eV.", "A label such as Ag1 counts that element's sites, in the structure's order.", "The formation energy is relative to fcc Ag and fcc Al."], "caution": "Some of these results are doubtful; see the notes after them.", "values": {"formation_energy_eV_per_atom": 0.009, "energy_above_hull_meV_per_atom": 46, "cohesive_energy_eV_per_atom": 3.27, "band_gap_eV": 0.0, "states_at_fermi_level_per_eV_per_atom": 0.35, "unenhanced_sommerfeld_coefficient_mJ_per_K2_per_mol_of_atoms": 0.81, "density_g_per_cm3": 6.25, "volume_Å3_per_atom": 16.39, "magnetic_order": "none", "dimensions_of_bonding": 3, "is_polar": true, "nearest_neighbours_Å": {"Ag–Al": 2.73, "Al–Al": 2.79}, "neighbours": {"Ag1": "5 Al (4 at 2.79 and 1 at 2.87 Å) and 7 Ag (1 at 2.86, 4 at 2.91 and 2 at 2.95 Å) [cuboctahedron]", "Ag2": "9 Al (1 at 2.76, 4 at 2.82 and 4 at 2.89 Å) and 3 Ag (1 at 2.86 and 2 at 2.95 Å) [cuboctahedron]", "Ag3": "6 Al (1 at 2.73, 4 at 2.79 and 1 at 2.88 Å) and 6 Ag (4 at 2.91 and 2 at 2.95 Å) [cuboctahedron]", "Al1": "2 Ag at 2.73 and 2.76 Å and 10 Al (4 at 2.82, 4 at 2.83 and 2 at 2.95 Å) [cuboctahedron]", "Al2": "9 Ag (4 at 2.79, 1 at 2.88 and 4 at 2.89 Å) and 3 Al (1 at 2.91 and 2 at 2.95 Å) [cuboctahedron]", "Al3": "8 Al at 2.79 to 2.95 Å and 4 Ag at 2.82 Å [cuboctahedron]", "Al4": "5 Ag (4 at 2.79 and 1 at 2.87 Å) and 7 Al (1 at 2.79, 4 at 2.83 and 2 at 2.95 Å) [cuboctahedron]"}, "lowest_mixture_of_other_formulas": [{"formula": "AgAl", "space_group": "Pmmn", "share_of_atoms": 0.857, "formation_energy_eV_per_atom": -0.043, "structure_is_from": "Alexandria"}, {"formula": "Al", "share_of_atoms": 0.143}], "energy_above_that_mixture_meV_per_atom": 46}, "structure": {"cell": {"a": 2.948, "b": 3.931, "c": 19.802}, "sites": [["Ag", "2a", 0, 0, 0], ["Ag", "2a", 0, 0, 0.1442], ["Ag", "2a", 0, 0, 0.4216], ["Al", "2a", 0, 0, 0.2838], ["Al", "2a", 0, 0, 0.5671], ["Al", "2a", 0, 0, 0.7141], ["Al", "2a", 0, 0, 0.8551]], "relaxed_in": "r²SCAN", "before_relaxation": {"source": "a calculated one from the Alexandria database", "space_group": "Imm2", "cell": {"a": 3.076, "b": 3.918, "c": 19.718}, "sites": [["Ag", "2a", 0, 0, 0], ["Ag", "2a", 0, 0, 0.1456], ["Ag", "2a", 0, 0, 0.4207], ["Al", "2a", 0, 0, 0.2835], ["Al", "2a", 0, 0, 0.5678], ["Al", "2a", 0, 0, 0.7144], ["Al", "2a", 0, 0, 0.8543]]}}, "notes_on_the_results": {"notes": ["Another structure of this formula, one from Alexandria in space group R-3m, lies 31 meV per atom below the crystal. That structure has a formation energy of −0.022 eV per atom and 16.4 Å³ per atom, and is listed with 7 atoms in its primitive cell. On its own mesh of k-points, that structure's gap is zero in r²SCAN.", "No lower state came from starting with parallel spins."]}, "run_times": {"relaxation_and_ground_state": ["The learned potential PET-MAD, first guess at the structure, which DFT may not use (7 atoms): 9 s on 4 vCPUs (Intel Xeon).", "r²SCAN single point, 5 runs (7 atoms): from 12 s (288 k-points, light settings) to 29 s (288 k-points, spin-polarised, light settings) on 4 vCPUs (Intel Xeon), summing to 90 s.", "r²SCAN relaxation, 2 runs (7 atoms): 17 s (392 k-points, 6 steps) and 18 s (784 k-points, 8 steps) on 16 vCPUs (Intel Xeon).", "r²SCAN single point with band energies (7 atoms, 392 k-points, bands at 370 k-points): 20 s on 16 vCPUs (Intel Xeon).", "Together these used 21 vCPU-minutes."]}}